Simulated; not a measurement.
{"formula": "Ba3Sr7Ga4", "space_group": "C2/m", "property": "orbital make-up of the electronic states", "method": {"name": "r²SCAN, with Löwdin's projections of the states", "program": "our DFT code", "known_error": "In our tests on 61 crystals, our DFT code and VASP agreed within 0.05 eV on a centre and 1 point on a share nine times in ten, but another choice of orbitals often changes a share by 10 to 60% of itself, and typically moves a centre by 0.1 eV, or by 0.3 for an early metal's d and 0.7 for a metal's p."}, "notes": ["Our DFT code projects the states on free atoms' orbitals, made orthogonal by Löwdin's method, and our own script averages over energy, so counts and shares are approximate.", "A shell's centre is the mean energy of the middle 80% of its filled states, over all its element's atoms, and its marks are the means around their 10% and 90% points. Its count includes its share of the bonds, so a formally empty shell has one too.", "Energies are from the Fermi level, and states are counted down to −17 eV. A shell may have gaps between its marks, so its centre is a mean and needn't be a level. Weight in a distant band can pull a mark far out, and the centre too.", "Densities of states are of both spins, and are converged to about 5%, except beside narrow peaks and in dips. Those at the Fermi level are averaged over about 0.1 eV, so beside a steep edge they take in its tail.", "The rest of the states lies in shells that aren't named, such as most elements' outer s, or in no orbital, as between the atoms. Most metals' empty p shells aren't projected on, so their neighbours' counts and shares take in part of that weight.", "The empty d shells of Ba and Sr are projected on for the shares, and not for the counts.", "The d shells of Ba and Sr are wide enough to take in part of the neighbours' states, so their weight at the Fermi level can be too high.", "These states are calculated without spin–orbit coupling, which would split Ba 5p."], "caution": "The crystal's structure or ground state is in some doubt; see the notes after the results.", "structure": {"cell": {"a": 19.64, "b": 5.579, "c": 12.918, "beta": 125.46}, "sites": [["Ba", "2a", 0, 0, 0], ["Ba", "4i", 0.3074, 0, 0.2888], ["Sr", "2c", 0, 0, 0.5], ["Sr", "4i", 0.171, 0, 0.4098], ["Sr", "4i", 0.305, 0, 0.9587], ["Sr", "4i", 0.4905, 0, 0.7321], ["Ga", "4i", 0.1024, 0, 0.8292], ["Ga", "4i", 0.3187, 0, 0.7208]], "relaxed_in": "r²SCAN", "starting_structure": "a calculated one from the Alexandria database"}, "values": {"filled_shells": {"Ba 5p": {"electrons_per_atom": 6.0, "centre_eV": -14.39, "lower_mark_eV": -14.5, "upper_mark_eV": -14.3}, "Ga 4s": {"electrons_per_atom": 1.7, "centre_eV": -5.4, "lower_mark_eV": -5.8, "upper_mark_eV": -3.9}, "Ga 4p": {"electrons_per_atom": 3.5, "centre_eV": -0.71, "lower_mark_eV": -1.7, "upper_mark_eV": -0.1}}, "states_at_the_fermi_level_per_eV_per_atom": 0.7, "mean_states_per_eV_per_atom_in_ranges_from_the_fermi_level": {"−1.5 to 0 eV": 0.89, "−0.3 to 0 eV": 1.37, "0 to 0.3 eV": 0.46, "0 to 1.5 eV": 0.85}, "shares_at_the_fermi_level_percent": {"Ga 4p": 44, "Sr 4d": 31, "Ba 5d": 17, "the rest": 8}, "states_at_the_fermi_level_per_eV_per_atom_of_its_element": {"Ba 5d": 0.54, "Sr 4d": 0.44, "Ga 4s": 0.01, "Ga 4p": 1.08}}, "ground_state": {"method": "r²SCAN", "program": "our DFT code", "energy_above_hull_meV_per_atom": 75, "magnetic_order": "ferromagnetic"}, "notes_on_the_results": {"notes": ["Within 1.5 eV of the Fermi level the density of states, per eV and atom and averaged over about 0.1 eV, is highest (1.62) at −0.25 eV. It stays above half of that from −0.68 to −0.03 eV. Within 1.5 eV of the Fermi level it is lowest (0.41) at +0.20 eV.", "The remaining notes are on the crystal's structure and ground state.", "DFT often gives a metal weak moments that the real one lacks, so this one's may not be real."]}, "run_times": {"this_property": ["Our DFT code, r²SCAN single point with density of states, 2 runs (14 atoms, 7×7×7 k-mesh, 13×13×13 k-mesh for the density of states, spin-polarised): 8.8 to 9.1 min each on 16 vCPUs (AMD EPYC).", "Of these, the runs added for the analysis of the shells (methods run: r²SCAN) used 2.3 vCPU-hours.", "Of these, the runs added for the analysis of the Fermi level (methods run: r²SCAN) used 2.4 vCPU-hours.", "A calculation may also rest on runs that weren't added for it."]}}